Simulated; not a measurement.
{"formula": "HfAuGa", "space_group": "P-6m2", "property": "plasma frequency and Fermi velocity", "method": {"name": "r²SCAN", "program": "The DFT code and BoltzTraP2 26.3.1", "known_error": "In our tests on 28 metals, its plasma frequencies missed the measured ones by 13% in the median and were mostly too high, most of all in the magnets Fe and FeSn, at 1.7 and 2.6 times the measured."}, "notes": ["BoltzTraP2 interpolated the bands from 162 irreducible k-points. The sums over the Fermi surface are at 300 K, without spin–orbit coupling. The plasma frequency is Drude's, unscreened. All electrons are taken to have one mean free path λ, which isn't calculated. Correlations that make electrons heavier are left out.", "The remaining notes are on the crystal's structure and ground state.", "A real form can lie above another if it is made at high pressure or temperature. DFT can also misrank two forms, as r²SCAN puts rutile above anatase, and hcp Co above bcc."], "caution": "The crystal's structure or ground state is in some doubt; see the notes after the results.", "structure": {"cell": {"a": 4.324, "c": 6.714}, "sites": [["Hf", "1a", 0, 0, 0], ["Hf", "1b", 0, 0, 0.5], ["Au", "2h", "1/3", "2/3", 0.2115], ["Ga", "2i", "2/3", "1/3", 0.2917]], "relaxed_in": "r²SCAN", "starting_structure": "a calculated one from the Materials Project"}, "values": {"plasma_frequency_eV": 2.47, "rms_fermi_velocity_1e5_m_per_s": 3.62, "resistivity_times_mean_free_path_1e-16_ohm_m2": 37.9, "lowest_plasma_frequency_eV": 2.09, "highest_plasma_frequency_eV": 2.64, "resistivity_times_mean_free_path_along_best_axis_1e-16_ohm_m2": 35.6, "resistivity_times_mean_free_path_along_worst_axis_1e-16_ohm_m2": 39.1}, "ground_state": {"method": "r²SCAN", "program": "dft", "energy_above_hull_meV_per_atom": 12, "magnetic_order": "none"}, "notes_on_the_results": {"notes": ["The plasma frequency is 2.64 eV in the ab plane and 2.09 along c, with a root mean square of 2.47.", "The resistivity times λ is 39.1 × 10⁻¹⁶ Ω m² in the ab plane and 35.6 along c, with a harmonic mean of 37.9.", "The remaining notes are on the crystal's structure and ground state.", "The crystal lies 12 meV per atom above another structure of this formula, one from our own calculations in space group P6_3mc."]}, "run_times": {"this_property": ["r²SCAN single point with band energies, 3 runs (6 atoms, 486 k-points): from 22 s (bands at 162 k-points) to 54 s (bands at 320 k-points) on 4 vCPUs (AMD EPYC), summing to 1.7 min.", "BoltzTraP2, band interpolation and Boltzmann transport, 2 runs (6 atoms, 3 bands): 4 s (64 irreducible k-points) and 5 s (162 irreducible k-points) on 4 vCPUs (AMD EPYC).", "Together these used 7.5 vCPU-minutes."]}}